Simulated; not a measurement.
{"formula": "SrTe", "space_group": "Fm-3m", "property": "the band gap in LAK, TASK, mTASK or HLE17, semilocal stand-ins for a hybrid", "method": {"name": "a meta-GGA made for gaps, starting from the crystal as relaxed in r²SCAN+rVV10", "program": "VASP 6.6.1", "settings": {"functional": "mTASK"}, "run_in": "mTASK", "in_general": "Each meta-GGA is self-consistent on the ground state's structure and magnetic order, without spin–orbit coupling. In our tests against measured gaps, mean errors for s–p semiconductors and wide-gap insulators were: TASK +0.1 and −0.5 eV, mTASK +0.4 and +0.5, LAK −0.2 and −2.4, HLE17 −0.3 and −1.7, and r²SCAN −0.6 and −2.5. All were low for oxides with empty d shells, and TASK averaged −0.7 in oxides and fluorides. VASP gives the levels, and our own scripts find the band edges. Any check in GPAW calls Libxc through a wrapper of our own for LAK and HLE17, and makes some of its PAW files afresh."}, "values": {"band_gap_in_mTASK_in_eV": 3.46, "excess_of_the_least_direct_gap_over_the_band_gap_in_mTASK_in_eV": 0.76}, "structure": {"cell": {"a": 6.666}, "sites": [["Sr", "4a", 0, 0, 0], ["Te", "4b", 0.5, 0.5, 0.5]], "relaxed_in": "r²SCAN+rVV10", "starting_structure": "a calculated one from the Materials Project"}, "notes_on_the_results": {"notes": ["Band gap in mTASK, by VASP, on the structure that r²SCAN+rVV10 gave: 3.46 eV, indirect, from Γ to X. The least direct gap is 4.23 eV, at X.", "Band gap in r²SCAN+rVV10 itself, by our DFT code in the ground state: 2.08 eV, indirect, from Γ to X."]}, "run_times": {"this_calculation": ["VASP, mTASK ground state and band-edge search (2 atoms, 5×5×5 k-mesh): 61 s on 16 vCPUs (Intel Xeon)."]}}